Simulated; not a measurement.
{"material": "amorphous Ga₀.₈Zn₀.₂O₁.₄ on InP", "family": "amorphous insulators on silicon, germanium and other cubic channels", "design": {"channel": "InP", "host": "Ga", "guest": "Zn", "share": 0.2, "nitrogen": 0}, "what": "one periodic stack of amorphous Ga₀.₈Zn₀.₂O₁.₄ and InP(001), with two interfaces", "formula": "Ga60In48Zn15O117P40", "method": "A stack is periodic, with two abrupt interfaces on InP(001), and has no native oxide, interlayer, hydrogen or fixed charge. Both of the channel's faces end in In. The insulator has just enough extra anions to take the electrons of the faces' cut bonds. The insulator was melted and quenched between the faces by the learned potential PET-MAD, with every mass set to 25 u, under restraints that keep the channel whole, its back bonds free of anions, the anions apart and the film unpolarised. Then r²SCAN relaxed it for up to about eight steps at one k-point, with the channel's inner planes held, and lined up the two sides by the potentials at their atoms. The insulator's edges are medians over 6 cells of the glass alone, which PET-MAD quenched and r²SCAN relaxed. They are from PBE0 with 1/ε∞ of exact exchange, in one snapshot of PET-MAD's zero-point and 300 K vibrations. The channel's edges are HSE06's at r²SCAN's lattice, with the valence edge raised as spin–orbit coupling raises r²SCAN's. The code is our DFT code, but for the channel's lattice and spin–orbit shift and the glass's ε∞, which are VASP's.", "check_against_measurements": {"summary": "This method failed its check, against internal photoemission from one group on 12 channels and photoemission from seven groups on silicon. Between channels, a change in the insulator's conduction edge over the channel's valence edge was 0.68 eV off (root mean square), where 0.5 was allowed and predicting no change gives 0.70. A change of insulator was 0.69 eV off for electrons, against 0.64, and 0.87 for holes, against 0.92. Without silica, both were about twice as far off as predicting no change. Against internal photoemission, the conduction edges of insulators other than silica lay 0.5 eV too low on silicon, on average, and 0.5 eV too high on germanium. Barriers for holes were 0.7 eV too high on average, and Al₂O₃'s and HfO₂'s on silicon 0.9 to 2.3 eV too high. Nine of the alloy channels weren't compared, SiGe among them. The channel's gap, which the barrier for electrons subtracts, is unchecked, as are the density, the permittivity and the bonds.", "properties": {}}, "caveats": ["The potential feels no long-range field, and it sets where the ions near the interface end up, and so the interface's dipole. Melting eight pairs again in r²SCAN moved their mean barriers by up to 0.7 eV, and the standard errors leave that out.", "A stack has a gap if r²SCAN gives it over 0.3 eV at its one k-point. The others are averaged in, and the mean is unsound if they are the majority.", "By our own rule, a cell is partly crystallised if its cations' strongest Bragg peak is over half a perfect crystal's. Glassy ones have 0.15 to 0.4 of it, and some lie between.", "The hybrid's gaps of these glasses can miss those of real films by about 2 eV either way. Silica's is 9.9 eV against a measured 8.9 (Afanas'ev and Stesmans, 2000)."], "this_stack": {"electron_barrier_ev": -0.035, "hole_barrier_ev": 3.345, "r2scan_gap_at_one_k_point_ev": 1.044}, "mean_of_all_stacks": {"electron_barrier_ev": 0.401, "hole_barrier_ev": 2.91, "percent_with_a_gap": 100.0}, "partly_crystallised": false, "strongest_bragg_peak_of_the_cations": 0.132, "mean_atom_of_the_channel_faces": {"bonds_to_insulator_anions": 2.562, "bonds_to_insulator_cations": 0.312, "bonds_along_the_face": 0.0, "share_with_under_four_bonds": 0.0}, "largest_force_left_ev_angstrom": 0.122, "quench_ps": 15.3, "structure_from_learned_potential": {"lattice_angstrom": [[11.81, 0.0, 0.0], [0.0, 11.81, 0.0], [0.0, 0.0, 33.43]], "sites_fractional": [["In", 0.0295, 0.0167, 0.4397], ["In", 0.2676, 0.2622, 0.4455], ["In", 0.0106, 0.5083, 0.4395], ["In", 0.2436, 0.7356, 0.4438], ["In", 0.5358, 0.0369, 0.448], ["In", 0.7468, 0.2647, 0.4462], ["In", 0.5228, 0.4704, 0.4367], ["In", 0.7284, 0.7233, 0.4399], ["P", 0.1341, 0.376, 0.3985], ["P", 0.3887, 0.131, 0.3999], ["P", 0.1366, 0.8769, 0.3954], ["P", 0.3807, 0.6214, 0.3995], ["P", 0.6385, 0.3629, 0.3885], ["P", 0.8768, 0.1278, 0.4021], ["P", 0.6245, 0.8809, 0.4028], ["P", 0.8734, 0.6253, 0.396], ["In", 0.0002, 0.2515, 0.356], ["In", 0.258, 0.0068, 0.3538], ["In", 0.0033, 0.7553, 0.3539], ["In", 0.254, 0.5038, 0.354], ["In", 0.4984, 0.2482, 0.3506], ["In", 0.7552, 0.002, 0.356], ["In", 0.4973, 0.7532, 0.3556], ["In", 0.7548, 0.5035, 0.3507], ["P", 0.125, 0.125, 0.3091], ["P", 0.375, 0.375, 0.3091], ["P", 0.125, 0.625, 0.3091], ["P", 0.375, 0.875, 0.3091], ["P", 0.625, 0.125, 0.3091], ["P", 0.875, 0.375, 0.3091], ["P", 0.625, 0.625, 0.3091], ["P", 0.875, 0.875, 0.3091], ["In", 0.0, 0.0, 0.265], ["In", 0.25, 0.25, 0.265], ["In", 0.0, 0.5, 0.265], ["In", 0.25, 0.75, 0.265], ["In", 0.5, 0.0, 0.265], ["In", 0.75, 0.25, 0.265], ["In", 0.5, 0.5, 0.265], ["In", 0.75, 0.75, 0.265], ["P", 0.125, 0.375, 0.2208], ["P", 0.375, 0.125, 0.2208], ["P", 0.125, 0.875, 0.2208], ["P", 0.375, 0.625, 0.2208], ["P", 0.625, 0.375, 0.2208], ["P", 0.875, 0.125, 0.2208], ["P", 0.625, 0.875, 0.2208], ["P", 0.875, 0.625, 0.2208], ["In", 0.0, 0.25, 0.1766], ["In", 0.25, 0.0, 0.1766], ["In", 0.0, 0.75, 0.1766], ["In", 0.25, 0.5, 0.1766], ["In", 0.5, 0.25, 0.1766], ["In", 0.75, 0.0, 0.1766], ["In", 0.5, 0.75, 0.1766], ["In", 0.75, 0.5, 0.1766], ["P", 0.125, 0.125, 0.1325], ["P", 0.375, 0.375, 0.1325], ["P", 0.125, 0.625, 0.1325], ["P", 0.375, 0.875, 0.1325], ["P", 0.625, 0.125, 0.1325], ["P", 0.875, 0.375, 0.1325], ["P", 0.625, 0.625, 0.1325], ["P", 0.875, 0.875, 0.1325], ["In", 0.0034, 0.9986, 0.0878], ["In", 0.2511, 0.2514, 0.0881], ["In", 0.9948, 0.503, 0.0864], ["In", 0.2485, 0.7528, 0.0878], ["In", 0.5048, 0.0005, 0.0871], ["In", 0.7546, 0.2462, 0.0869], ["In", 0.4965, 0.503, 0.088], ["In", 0.7505, 0.7484, 0.0857], ["P", 0.1259, 0.378, 0.0456], ["P", 0.3854, 0.1349, 0.0455], ["P", 0.1311, 0.8825, 0.0415], ["P", 0.3683, 0.6253, 0.0438], ["P", 0.6188, 0.371, 0.0472], ["P", 0.8933, 0.1299, 0.0422], ["P", 0.6374, 0.8831, 0.04], ["P", 0.866, 0.6203, 0.0374], ["In", 0.0176, 0.2604, 0.9928], ["In", 0.2605, 0.0223, 0.9996], ["In", 0.009, 0.7473, 0.0003], ["In", 0.2389, 0.4976, 0.9963], ["In", 0.5013, 0.2558, 0.9935], ["In", 0.7914, 0.9934, 0.9963], ["In", 0.4794, 0.771, 0.0057], ["In", 0.7422, 0.4669, 0.9951], ["O", 0.3873, 0.386, 0.9794], ["O", 0.8296, 0.7317, 0.4935], ["O", 0.4623, 0.834, 0.8252], ["O", 0.041, 0.6977, 0.5402], ["O", 0.2097, 0.8433, 0.8364], ["Ga", 0.6936, 0.0889, 0.5319], ["O", 0.7501, 0.1418, 0.7092], ["O", 0.4514, 0.1127, 0.8426], ["O", 0.0461, 0.9937, 0.8915], ["O", 0.4958, 0.6551, 0.6099], ["Ga", 0.748, 0.2493, 0.7556], ["O", 0.6736, 0.5602, 0.7405], ["O", 0.9151, 0.7273, 0.8012], ["Ga", 0.3233, 0.935, 0.6007], ["Ga", 0.5687, 0.2631, 0.5988], ["Ga", 0.3089, 0.4023, 0.5983], ["Ga", 0.5618, 0.2173, 0.8313], ["O", 0.3214, 0.4899, 0.6442], ["Ga", 0.4357, 0.4779, 0.8354], ["Ga", 0.5792, 0.7266, 0.8183], ["O", 0.3071, 0.5613, 0.9414], ["O", 0.9772, 0.9129, 0.4881], ["Ga", 0.4615, 0.3291, 0.7537], ["Ga", 0.3787, 0.4303, 0.9267], ["O", 0.6539, 0.7775, 0.7726], ["Ga", 0.5327, 0.7852, 0.5836], ["Ga", 0.3776, 0.4066, 0.5166], ["O", 0.1669, 0.1554, 0.9713], ["Zn", 0.9039, 0.9596, 0.536], ["Ga", 0.9843, 0.9886, 0.6283], ["Ga", 0.7994, 0.2536, 0.9438], ["O", 0.0356, 0.9528, 0.7939], ["Ga", 0.7362, 0.9048, 0.6002], ["O", 0.4271, 0.3188, 0.5806], ["O", 0.3975, 0.4513, 0.7308], ["O", 0.3135, 0.9952, 0.9038], ["Ga", 0.8552, 0.694, 0.8552], ["O", 0.6756, 0.1136, 0.4773], ["Ga", 0.8164, 0.0004, 0.694], ["O", 0.9829, 0.4763, 0.5822], ["O", 0.35, 0.6159, 0.8316], ["O", 0.0467, 0.7009, 0.7261], ["Zn", 0.6006, 0.5304, 0.6083], ["O", 0.6003, 0.2836, 0.732], ["Ga", 0.2943, 0.802, 0.5333], ["O", 0.6681, 0.7356, 0.8639], ["Ga", 0.1532, 0.3183, 0.8411], ["Ga", 0.2487, 0.1483, 0.7685], ["O", 0.4501, 0.2765, 0.6651], ["O", 0.2925, 0.0174, 0.7939], ["O", 0.7465, 0.5481, 0.5475], ["O", 0.3255, 0.0814, 0.5863], ["Ga", 0.7199, 0.5035, 0.6877], ["Ga", 0.9894, 0.7943, 0.6886], ["O", 0.1258, 0.2217, 0.8832], ["O", 0.7772, 0.5218, 0.6293], ["O", 0.1502, 0.2251, 0.7988], ["Ga", 0.9248, 0.3688, 0.7959], ["Ga", 0.4396, 0.9895, 0.81], ["Ga", 0.2003, 0.5551, 0.8345], ["Zn", 0.3887, 0.1427, 0.8977], ["O", 0.0252, 0.4098, 0.8347], ["Ga", 0.436, 0.429, 0.6791], ["O", 0.76, 0.6696, 0.6844], ["Ga", 0.6481, 0.7106, 0.7211], ["O", 0.4939, 0.3462, 0.8078], ["O", 0.961, 0.4819, 0.7564], ["Ga", 0.9916, 0.7573, 0.4916], ["O", 0.3305, 0.7718, 0.9017], ["O", 0.5722, 0.4955, 0.6663], ["O", 0.2074, 0.8453, 0.5789], ["O", 0.1558, 0.6293, 0.5994], ["O", 0.7946, 0.5561, 0.8361], ["Ga", 0.0853, 0.1484, 0.6934], ["O", 0.8106, 0.3445, 0.5373], ["O", 0.1449, 0.5974, 0.8821], ["Ga", 0.2109, 0.6799, 0.9242], ["O", 0.7644, 0.378, 0.7911], ["O", 0.7635, 0.7487, 0.5919], ["O", 0.117, 0.8137, 0.9214], ["Ga", 0.4255, 0.8839, 0.9275], ["O", 0.044, 0.1102, 0.6011], ["O", 0.5228, 0.7514, 0.9464], ["O", 0.5601, 0.5703, 0.8139], ["O", 0.0484, 0.4774, 0.5023], ["Ga", 0.5001, 0.6416, 0.5064], ["O", 0.7241, 0.1136, 0.9561], ["Zn", 0.2149, 0.6733, 0.7388], ["O", 0.481, 0.137, 0.9474], ["O", 0.8211, 0.3853, 0.6972], ["Ga", 0.598, 0.1853, 0.6876], ["O", 0.8917, 0.2978, 0.6135], ["Ga", 0.9389, 0.3655, 0.5076], ["O", 0.6955, 0.5275, 0.9247], ["Ga", 0.6598, 0.4256, 0.5274], ["O", 0.1169, 0.3877, 0.9507], ["O", 0.3603, 0.89, 0.653], ["Ga", 0.9134, 0.873, 0.7779], ["Ga", 0.6104, 0.0964, 0.9171], ["O", 0.8973, 0.8823, 0.7218], ["Ga", 0.1875, 0.9206, 0.8873], ["O", 0.2611, 0.6871, 0.6813], ["O", 0.9102, 0.2404, 0.7633], ["O", 0.9529, 0.0811, 0.6755], ["O", 0.2285, 0.8635, 0.4889], ["O", 0.728, 0.046, 0.8775], ["Zn", 0.4224, 0.6806, 0.6595], ["O", 0.3634, 0.2076, 0.7393], ["Ga", 0.0928, 0.5471, 0.5513], ["O", 0.0261, 0.2537, 0.5314], ["O", 0.1506, 0.6153, 0.7875], ["O", 0.6769, 0.9194, 0.7063], ["O", 0.5022, 0.4975, 0.5291], ["Zn", 0.0424, 0.3791, 0.6272], ["Ga", 0.993, 0.14, 0.8878], ["O", 0.5754, 0.1522, 0.5595], ["O", 0.6275, 0.365, 0.4792], ["O", 0.723, 0.9363, 0.5472], ["Ga", 0.9405, 0.2003, 0.5732], ["O", 0.6473, 0.3911, 0.5835], ["O", 0.2256, 0.1199, 0.6669], ["Ga", 0.623, 0.3789, 0.9073], ["Ga", 0.3391, 0.7617, 0.8475], ["O", 0.9732, 0.8927, 0.584], ["Zn", 0.2729, 0.0169, 0.4804], ["O", 0.4151, 0.8649, 0.5628], ["Ga", 0.5357, 0.9116, 0.6747], ["Ga", 0.3646, 0.1578, 0.6849], ["Ga", 0.9766, 0.4177, 0.706], ["O", 0.0967, 0.8927, 0.6641], ["Ga", 0.7475, 0.6986, 0.5385], ["O", 0.9688, 0.724, 0.6399], ["O", 0.078, 0.675, 0.4564], ["O", 0.1106, 0.6285, 0.9682], ["O", 0.9404, 0.1835, 0.9365], ["Ga", 0.9699, 0.8744, 0.9168], ["O", 0.596, 0.6208, 0.4632], ["O", 0.2747, 0.4173, 0.8353], ["O", 0.0475, 0.2948, 0.6844], ["Ga", 0.0686, 0.7676, 0.5901], ["O", 0.3509, 0.6818, 0.5044], ["O", 0.8442, 0.1091, 0.5469], ["Ga", 0.1818, 0.9101, 0.7853], ["Zn", 0.6965, 0.8878, 0.8842], ["Zn", 0.4157, 0.1413, 0.5409], ["O", 0.8626, 0.8313, 0.8802], ["O", 0.5567, 0.9483, 0.9078], ["O", 0.826, 0.9543, 0.6402], ["O", 0.368, 0.8929, 0.9792], ["O", 0.9266, 0.1484, 0.8383], ["Zn", 0.0495, 0.5181, 0.9232], ["O", 0.7906, 0.9653, 0.7915], ["O", 0.3699, 0.4131, 0.4615], ["Zn", 0.6078, 0.6587, 0.9145], ["Zn", 0.1737, 0.3001, 0.5394], ["Ga", 0.7878, 0.086, 0.8304], ["O", 0.1799, 0.3144, 0.6027], ["O", 0.5893, 0.8894, 0.6216], ["Ga", 0.6957, 0.5146, 0.7928], ["Zn", 0.0151, 0.1251, 0.7861], ["O", 0.6637, 0.2157, 0.6398], ["O", 0.493, 0.4642, 0.889], ["O", 0.9077, 0.8748, 0.9674], ["Zn", 0.1991, 0.1537, 0.6095], ["O", 0.6853, 0.1712, 0.8015], ["O", 0.7828, 0.3404, 0.8932], ["O", 0.5158, 0.7646, 0.6973], ["O", 0.5939, 0.7367, 0.5356], ["Zn", 0.8242, 0.2418, 0.6622], ["O", 0.3112, 0.2575, 0.5124], ["O", 0.6457, 0.3302, 0.9591], ["O", 0.2411, 0.8397, 0.7402], ["O", 0.4939, 0.0639, 0.6832], ["O", 0.058, 0.5065, 0.6696], ["Ga", 0.6586, 0.9354, 0.7616], ["Ga", 0.8268, 0.6683, 0.6337], ["Ga", 0.2372, 0.8555, 0.6849], ["O", 0.3241, 0.2953, 0.9057], ["O", 0.8908, 0.3691, 0.456], ["Ga", 0.0013, 0.6254, 0.7712], ["Ga", 0.1814, 0.5789, 0.65], ["O", 0.9186, 0.5985, 0.8989], ["O", 0.5317, 0.0099, 0.7686], ["O", 0.4249, 0.0356, 0.4956], ["O", 0.1294, 0.0861, 0.7401], ["Ga", 0.1926, 0.2604, 0.9317], ["O", 0.8701, 0.3594, 0.9776], ["Ga", 0.8273, 0.4334, 0.5846], ["O", 0.5861, 0.2387, 0.8848], ["O", 0.251, 0.4624, 0.549], ["O", 0.1619, 0.1173, 0.4626], ["Ga", 0.8171, 0.4887, 0.8881]]}, "structure_after_r2scan": {"lattice_angstrom": [[11.81, 0.0, 0.0], [0.0, 11.81, 0.0], [0.0, 0.0, 33.43]], "sites_fractional": [["In", 0.0213, 0.0128, 0.44], ["In", 0.262, 0.259, 0.4464], ["In", 0.005, 0.5095, 0.4398], ["In", 0.2347, 0.7331, 0.4449], ["In", 0.5243, 0.0321, 0.446], ["In", 0.7401, 0.2627, 0.4446], ["In", 0.5142, 0.4667, 0.4375], ["In", 0.7225, 0.7216, 0.4405], ["P", 0.1306, 0.3763, 0.3998], ["P", 0.3823, 0.1314, 0.3995], ["P", 0.1325, 0.8752, 0.3961], ["P", 0.3756, 0.6201, 0.4012], ["P", 0.6323, 0.3638, 0.3884], ["P", 0.8726, 0.1265, 0.4024], ["P", 0.6201, 0.8781, 0.4026], ["P", 0.8689, 0.6259, 0.3965], ["In", 0.9992, 0.2505, 0.3562], ["In", 0.2546, 0.0038, 0.3538], ["In", 0.0008, 0.7532, 0.3537], ["In", 0.2519, 0.5018, 0.3544], ["In", 0.4957, 0.2461, 0.3502], ["In", 0.7524, 0.9999, 0.3559], ["In", 0.4945, 0.7494, 0.3557], ["In", 0.7526, 0.5018, 0.3509], ["P", 0.125, 0.125, 0.3091], ["P", 0.375, 0.375, 0.3091], ["P", 0.125, 0.625, 0.3091], ["P", 0.375, 0.875, 0.3091], ["P", 0.625, 0.125, 0.3091], ["P", 0.875, 0.375, 0.3091], ["P", 0.625, 0.625, 0.3091], ["P", 0.875, 0.875, 0.3091], ["In", 0.0, 0.0, 0.265], ["In", 0.25, 0.25, 0.265], ["In", 0.0, 0.5, 0.265], ["In", 0.25, 0.75, 0.265], ["In", 0.5, 0.0, 0.265], ["In", 0.75, 0.25, 0.265], ["In", 0.5, 0.5, 0.265], ["In", 0.75, 0.75, 0.265], ["P", 0.125, 0.375, 0.2208], ["P", 0.375, 0.125, 0.2208], ["P", 0.125, 0.875, 0.2208], ["P", 0.375, 0.625, 0.2208], ["P", 0.625, 0.375, 0.2208], ["P", 0.875, 0.125, 0.2208], ["P", 0.625, 0.875, 0.2208], ["P", 0.875, 0.625, 0.2208], ["In", 0.0, 0.25, 0.1766], ["In", 0.25, 0.0, 0.1766], ["In", 0.0, 0.75, 0.1766], ["In", 0.25, 0.5, 0.1766], ["In", 0.5, 0.25, 0.1766], ["In", 0.75, 0.0, 0.1766], ["In", 0.5, 0.75, 0.1766], ["In", 0.75, 0.5, 0.1766], ["P", 0.125, 0.125, 0.1325], ["P", 0.375, 0.375, 0.1325], ["P", 0.125, 0.625, 0.1325], ["P", 0.375, 0.875, 0.1325], ["P", 0.625, 0.125, 0.1325], ["P", 0.875, 0.375, 0.1325], ["P", 0.625, 0.625, 0.1325], ["P", 0.875, 0.875, 0.1325], ["In", 0.004, 0.9972, 0.0879], ["In", 0.2516, 0.2497, 0.0881], ["In", 0.9969, 0.5012, 0.0874], ["In", 0.2485, 0.7527, 0.0878], ["In", 0.5028, 0.0002, 0.087], ["In", 0.7566, 0.242, 0.0887], ["In", 0.4965, 0.5024, 0.0894], ["In", 0.7495, 0.7489, 0.0869], ["P", 0.1217, 0.3727, 0.0453], ["P", 0.3807, 0.1296, 0.0442], ["P", 0.1285, 0.8789, 0.0408], ["P", 0.3691, 0.6221, 0.0442], ["P", 0.6089, 0.3566, 0.0504], ["P", 0.8894, 0.1265, 0.0425], ["P", 0.6357, 0.8809, 0.0402], ["P", 0.8627, 0.616, 0.0394], ["In", 0.0102, 0.2532, 0.9934], ["In", 0.2573, 0.0152, 0.9978], ["In", 0.0026, 0.7437, 0.0017], ["In", 0.2405, 0.4933, 0.9996], ["In", 0.4974, 0.2507, 0.993], ["In", 0.7846, 0.992, 0.9968], ["In", 0.4835, 0.764, 0.0057], ["In", 0.7441, 0.4508, 0.0055], ["O", 0.3793, 0.3772, 0.9799], ["O", 0.8197, 0.733, 0.4952], ["O", 0.4435, 0.8227, 0.8272], ["O", 0.0291, 0.6951, 0.5436], ["O", 0.1928, 0.8328, 0.8395], ["Ga", 0.674, 0.0821, 0.5294], ["O", 0.733, 0.1348, 0.7059], ["O", 0.4345, 0.0971, 0.8447], ["O", 0.0294, 0.9808, 0.8914], ["O", 0.4728, 0.641, 0.6107], ["Ga", 0.721, 0.2315, 0.7556], ["O", 0.6521, 0.5534, 0.7401], ["O", 0.8909, 0.7203, 0.8014], ["Ga", 0.3039, 0.9244, 0.6043], ["Ga", 0.5553, 0.2603, 0.5951], ["Ga", 0.2897, 0.3955, 0.5999], ["Ga", 0.5396, 0.2057, 0.8326], ["O", 0.302, 0.4776, 0.6467], ["Ga", 0.4141, 0.4663, 0.8363], ["Ga", 0.5608, 0.7166, 0.8183], ["O", 0.2931, 0.5489, 0.942], ["O", 0.9672, 0.9103, 0.4891], ["Ga", 0.4388, 0.313, 0.755], ["Ga", 0.3615, 0.4157, 0.9272], ["O", 0.6319, 0.7708, 0.7726], ["Ga", 0.5101, 0.7707, 0.585], ["Ga", 0.371, 0.3969, 0.5205], ["O", 0.1559, 0.1456, 0.9707], ["Zn", 0.8835, 0.9531, 0.5347], ["Ga", 0.9414, 0.9996, 0.6222], ["Ga", 0.7888, 0.2488, 0.9442], ["O", 0.0139, 0.9398, 0.7933], ["Ga", 0.7059, 0.9034, 0.598], ["O", 0.4172, 0.3293, 0.5809], ["O", 0.3796, 0.4382, 0.7326], ["O", 0.2986, 0.9832, 0.9077], ["Ga", 0.8298, 0.6814, 0.8558], ["O", 0.6614, 0.1117, 0.4755], ["Ga", 0.7942, 0.9886, 0.6923], ["O", 0.9734, 0.4712, 0.5847], ["O", 0.3294, 0.6049, 0.8313], ["O", 0.0246, 0.6839, 0.7274], ["Zn", 0.5757, 0.5161, 0.6079], ["O", 0.5757, 0.2659, 0.7321], ["Ga", 0.2761, 0.7971, 0.5349], ["O", 0.6595, 0.7266, 0.8607], ["Ga", 0.1207, 0.3106, 0.841], ["Ga", 0.2219, 0.1409, 0.7702], ["O", 0.4252, 0.2644, 0.6667], ["O", 0.266, 0.0117, 0.7971], ["O", 0.7477, 0.5434, 0.5442], ["O", 0.3067, 0.0708, 0.588], ["Ga", 0.697, 0.5015, 0.6868], ["Ga", 0.981, 0.7893, 0.6906], ["O", 0.1073, 0.2054, 0.881], ["O", 0.7542, 0.5221, 0.6279], ["O", 0.1203, 0.2277, 0.7958], ["Ga", 0.8935, 0.3553, 0.7957], ["Ga", 0.4151, 0.9778, 0.8111], ["Ga", 0.1799, 0.5487, 0.8375], ["Zn", 0.3728, 0.1303, 0.9002], ["O", 0.9819, 0.3896, 0.8387], ["Ga", 0.4148, 0.4151, 0.6809], ["O", 0.7339, 0.6654, 0.6838], ["Ga", 0.6278, 0.7043, 0.7221], ["O", 0.4672, 0.3319, 0.809], ["O", 0.9405, 0.4657, 0.7574], ["Ga", 0.9838, 0.755, 0.4943], ["O", 0.3178, 0.7589, 0.9039], ["O", 0.5483, 0.4857, 0.6664], ["O", 0.1881, 0.8408, 0.5806], ["O", 0.1401, 0.6252, 0.6042], ["O", 0.789, 0.5419, 0.8291], ["Ga", 0.0615, 0.1302, 0.6929], ["O", 0.8114, 0.3361, 0.5382], ["O", 0.1274, 0.5925, 0.8849], ["Ga", 0.1966, 0.6691, 0.9273], ["O", 0.7332, 0.363, 0.7897], ["O", 0.7467, 0.7491, 0.5919], ["O", 0.1039, 0.8052, 0.9249], ["Ga", 0.4165, 0.8693, 0.9283], ["O", 0.0129, 0.1198, 0.5999], ["O", 0.5194, 0.7368, 0.9454], ["O", 0.5402, 0.5599, 0.8143], ["O", 0.0395, 0.4778, 0.5037], ["Ga", 0.4868, 0.639, 0.5053], ["O", 0.7092, 0.1115, 0.9577], ["Zn", 0.1914, 0.6559, 0.7437], ["O", 0.4712, 0.1296, 0.9475], ["O", 0.7974, 0.3859, 0.6963], ["Ga", 0.5738, 0.1767, 0.6855], ["O", 0.8682, 0.2975, 0.6131], ["Ga", 0.9334, 0.364, 0.5055], ["O", 0.6807, 0.5133, 0.9049], ["Ga", 0.6506, 0.4283, 0.526], ["O", 0.0944, 0.3734, 0.9482], ["O", 0.3468, 0.8781, 0.6561], ["Ga", 0.8896, 0.8625, 0.7773], ["Ga", 0.5993, 0.0867, 0.9179], ["O", 0.8727, 0.8672, 0.7212], ["Ga", 0.1721, 0.9115, 0.8905], ["O", 0.2524, 0.6647, 0.6875], ["O", 0.8814, 0.2255, 0.7638], ["O", 0.9465, 0.0361, 0.6762], ["O", 0.2119, 0.8595, 0.4908], ["O", 0.7155, 0.0341, 0.8789], ["Zn", 0.4104, 0.657, 0.6627], ["O", 0.3391, 0.1939, 0.7405], ["Ga", 0.0813, 0.5445, 0.5537], ["O", 0.0149, 0.2462, 0.5285], ["O", 0.1203, 0.5995, 0.7909], ["O", 0.6542, 0.913, 0.7062], ["O", 0.4945, 0.4956, 0.5285], ["Zn", 0.0243, 0.3616, 0.6282], ["Ga", 0.9728, 0.1265, 0.8882], ["O", 0.5559, 0.146, 0.5578], ["O", 0.6247, 0.363, 0.4791], ["O", 0.6999, 0.9295, 0.5445], ["Ga", 0.9105, 0.2106, 0.5682], ["O", 0.6381, 0.387, 0.5808], ["O", 0.2017, 0.1153, 0.6664], ["Ga", 0.6131, 0.3709, 0.9053], ["Ga", 0.3217, 0.7492, 0.8499], ["O", 0.9525, 0.8887, 0.5847], ["Zn", 0.2605, 0.01, 0.4792], ["O", 0.3956, 0.8564, 0.5654], ["Ga", 0.5113, 0.9006, 0.6749], ["Ga", 0.3408, 0.145, 0.686], ["Ga", 0.9534, 0.4031, 0.7068], ["O", 0.1016, 0.8608, 0.6669], ["Ga", 0.7341, 0.696, 0.5389], ["O", 0.9462, 0.7223, 0.6415], ["O", 0.0693, 0.6741, 0.4585], ["O", 0.0982, 0.6188, 0.9704], ["O", 0.9257, 0.1687, 0.9374], ["Ga", 0.9554, 0.863, 0.9184], ["O", 0.5885, 0.6196, 0.4637], ["O", 0.2445, 0.4072, 0.8372], ["O", 0.9965, 0.2682, 0.6837], ["Ga", 0.0524, 0.7648, 0.5949], ["O", 0.3382, 0.6804, 0.5048], ["O", 0.8219, 0.1009, 0.5474], ["Ga", 0.1614, 0.8973, 0.7888], ["Zn", 0.6843, 0.8747, 0.8866], ["Zn", 0.3965, 0.1201, 0.5404], ["O", 0.846, 0.8156, 0.8837], ["O", 0.5451, 0.9374, 0.9087], ["O", 0.7846, 0.9802, 0.6353], ["O", 0.3666, 0.8812, 0.9804], ["O", 0.9077, 0.1321, 0.8381], ["Zn", 0.0304, 0.5106, 0.9258], ["O", 0.7684, 0.9572, 0.7907], ["O", 0.3666, 0.4027, 0.4649], ["Zn", 0.5955, 0.6404, 0.913], ["Zn", 0.1609, 0.2918, 0.5402], ["Ga", 0.767, 0.0747, 0.8309], ["O", 0.1647, 0.303, 0.6032], ["O", 0.5663, 0.8762, 0.6222], ["Ga", 0.6744, 0.5047, 0.7919], ["Zn", 0.9918, 0.1134, 0.7859], ["O", 0.6394, 0.2187, 0.639], ["O", 0.4697, 0.4474, 0.8883], ["O", 0.8964, 0.8681, 0.9692], ["Zn", 0.1733, 0.1397, 0.608], ["O", 0.6598, 0.1539, 0.8016], ["O", 0.7775, 0.3196, 0.8922], ["O", 0.4956, 0.7538, 0.6983], ["O", 0.5788, 0.7266, 0.5379], ["Zn", 0.7975, 0.2462, 0.6615], ["O", 0.301, 0.248, 0.5152], ["O", 0.6373, 0.3344, 0.9585], ["O", 0.2286, 0.8202, 0.7466], ["O", 0.4723, 0.0543, 0.6826], ["O", 0.0494, 0.4818, 0.6723], ["Ga", 0.6346, 0.9286, 0.7618], ["Ga", 0.8043, 0.6682, 0.6343], ["Ga", 0.2337, 0.8303, 0.6908], ["O", 0.3065, 0.281, 0.9065], ["O", 0.8828, 0.3711, 0.4547], ["Ga", 0.9727, 0.6126, 0.7728], ["Ga", 0.1649, 0.5683, 0.6538], ["O", 0.9022, 0.5813, 0.8959], ["O", 0.5016, 0.9932, 0.7678], ["O", 0.4141, 0.0209, 0.4943], ["O", 0.1074, 0.0759, 0.7406], ["Ga", 0.1713, 0.2482, 0.9298], ["O", 0.8618, 0.3513, 0.9785], ["Ga", 0.8167, 0.4358, 0.5844], ["O", 0.5751, 0.2292, 0.8846], ["O", 0.2377, 0.457, 0.5507], ["O", 0.1548, 0.1148, 0.4613], ["Ga", 0.8183, 0.4622, 0.8789]]}, "definitions": "The barrier for holes is the channel's valence edge less the insulator's, and that for electrons is the insulator's conduction edge less the channel's. By our own rule, the glass's valence edge passes over one filled level for every 20 anions, which in oxides usually puts it 0.2 to 0.7 eV under the highest, and with nitrogen can put it further. Its conduction edge passes over up to as many empty levels that are spread over fewer than ten atoms.", "run_times": ["r²SCAN and HSE06 on the channel's crystal in our DFT code (8 atoms): 28 s on 16 vCPUs (AMD EPYC).", "melt, quench and vibrations of the glass with PET-MAD, 6 runs (132 atoms): 1,485 to 2,927 s each on 4 vCPUs (AMD EPYC, Intel Xeon).", "r²SCAN relaxation of the glass in our DFT code, 6 runs (132 atoms): 307 to 552 s each on 16 vCPUs (Intel Xeon).", "levels of the glass in our DFT code, once with HSE06 and twice with dielectric-dependent PBE0, 6 runs (132 atoms): 483 to 1,425 s each on 16 vCPUs (AMD EPYC, Intel Xeon).", "melt and quench of the insulator on the channel with PET-MAD, 10 runs (280 atoms): 836 to 1,885 s each on 16 vCPUs (AMD EPYC, Intel Xeon).", "r²SCAN relaxation of the stack in our DFT code, 10 runs (280 atoms): 402 to 756 s each on 16 vCPUs (Intel Xeon)."]}